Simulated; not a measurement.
{"formula": "NiSeO2", "space_group": "Pm", "property": "plasma frequency and Fermi velocity", "method": {"name": "r²SCAN+U (U = 2.4 eV on Ni)", "program": "The DFT code and BoltzTraP2 26.3.1", "known_error": "In our tests on 28 metals, its plasma frequencies missed the measured ones by 13% in the median and were mostly too high, most of all in the magnets Fe and FeSn, at 1.7 and 2.6 times the measured."}, "notes": ["BoltzTraP2 interpolated the bands from 1967 irreducible k-points. The sums over the Fermi surface are at 300 K, without spin–orbit coupling. The plasma frequency is Drude's, unscreened. All electrons are taken to have one mean free path λ, which isn't calculated. Correlations that make electrons heavier are left out.", "These figures depend on the U, and this method can leave a real Mott insulator metallic.", "These are the figures of the magnetic order that is given, and can change much with that order.", "The remaining notes are on the crystal's structure and ground state.", "r²SCAN+U can choose the wrong magnetic order, or give one to a crystal that really has none."], "caution": "Some of these results are doubtful; see the notes after them.", "values": {"plasma_frequency_eV": 2.62, "rms_fermi_velocity_1e5_m_per_s": 5.94, "resistivity_times_mean_free_path_1e-16_ohm_m2": 44.9, "lowest_plasma_frequency_eV": 0.11, "highest_plasma_frequency_eV": 4.49, "resistivity_times_mean_free_path_along_best_axis_1e-16_ohm_m2": 15.4, "resistivity_times_mean_free_path_along_worst_axis_1e-16_ohm_m2": null}, "structure": {"cell": {"a": 5.593, "b": 3.027, "c": 6.754, "beta": 110.89}, "sites": [["Ni", "1a", 0, 0, 0], ["Ni", "1b", 0.3822, 0.5, 0.3575], ["Se", "1a", 0.753, 0, 0.4288], ["Se", "1b", 0.4285, 0.5, 0.8339], ["O", "1a", 0.1626, 0, 0.3117], ["O", "1a", 0.9429, 0, 0.6882], ["O", "1b", 0.281, 0.5, 0.0241], ["O", "1b", 0.7481, 0.5, 0.9881]], "relaxed_in": "r²SCAN+U (U = 2.4 eV on Ni)", "starting_structure": "a calculated one from the Alexandria database"}, "ground_state": {"method": "r²SCAN+U", "program": "dft", "energy_above_hull_meV_per_atom": 328, "magnetic_order": "antiferromagnetic"}, "notes_on_the_results": {"notes": ["The plasma frequency is 4.49 eV along b, 0.61 along a and 0.11 normal to the ab plane, with a root mean square of 2.62. On their own k-mesh, these sums have 0.099 states per eV and atom at the Fermi level.", "The resistivity times λ is 15.4 × 10⁻¹⁶ Ω m² along b, 563 along a and 21000 normal to the ab plane, with a harmonic mean of 44.9. A product of over 999 isn't given as a value, since it is only rough, and the k-mesh's noise can make it far too low.", "A plasma frequency under 0.2 eV may be mostly the k-mesh's noise.", "Its free electrons move almost only along one direction. Such a metal often opens a gap by a Peierls distortion, which needs a larger cell or less symmetry than the relaxation allows.", "The remaining notes are on the crystal's structure and ground state.", "The crystal comes out as a metal with its U, which suits insulators: a U favours moments, and an order of charges or orbitals that would open a gap can be missed."]}, "run_times": {"this_property": ["r²SCAN+U single point with band energies, 11 runs (16 atoms, 432 k-points, spin-polarised): from 57 s (bands at 110 k-points) to 2.1 min (bands at 492 k-points) on 16 vCPUs (AMD EPYC), summing to 17 min.", "BoltzTraP2, band interpolation and Boltzmann transport, 4 runs (16 atoms, 10 bands): from 3 s (110 irreducible k-points) to 18 s (1,967 irreducible k-points) on 4 vCPUs, summing to 29 s.", "Together these used 4.6 vCPU-hours."]}}